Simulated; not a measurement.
{"formula": "BaMn2O(PO4)2", "space_group": "C2", "property": "infrared spectrum", "method": {"name": "r²SCAN+U (U = 1.7 eV on Mn), from the harmonic vibrations at Γ and the Born charges, with those charges from Berry phases, and with the electronic permittivity in HSE06", "program": "dft", "known_error": "In our tests of r²SCAN on 200 measured infrared and Raman lines of 41 crystals, half of the frequencies were within 1.6% and nine in ten within 7%, soft ones worst, but no intensity was compared with a measurement; none of those tests was on a magnet."}, "notes": ["In our tests HSE06's electronic permittivity was 5% below the measured one in MnO, and 7 to 25% below PBEsol+U's in four oxides.", "By symmetry, the optical modes are 19A + 20B, seen in both Raman and infrared spectra.", "The lines are at their harmonic, transverse frequencies. Stability away from Γ wasn't calculated. Intensities are areas, averaged over directions and for a mole of the formula as it's written. A relative one has the largest as 100. Brackets give the direction of the field that is absorbed. Only the main shares of the kinetic energy are given. A line with no motion named may still stretch bonds.", "The remaining notes are on the crystal's structure and ground state.", "In our tests on oxides, the gap in r²SCAN with a U missed measured ones by 0.5 eV on average, and was about as often too wide as too narrow.", "r²SCAN+U can choose the wrong magnetic order, or give one to a crystal that really has none."], "caution": "Some of these results are doubtful; see the notes after them.", "structure": {"cell": {"a": 8.942, "b": 4.941, "c": 8.478, "beta": 94.84}, "sites": [["Ba", "2a", 0, 0, 0], ["Mn", "4c", 0.1456, 0.4986, 0.6187], ["P", "4c", 0.1659, 0.4821, 0.2549], ["O", "2b", 0, 0.6779, 0.5], ["O", "4c", 0.0061, 0.4435, 0.7853], ["O", "4c", 0.2126, 0.3465, 0.4185], ["O", "4c", 0.2009, 0.787, 0.2568], ["O", "4c", 0.2527, 0.8309, 0.8671]], "relaxed_in": "r²SCAN+U (U = 1.7 eV on Mn)", "starting_structure": "a calculated one from the Materials Project"}, "values": {"infrared_active_lines": 39, "strongest_line_cm-1": 998, "its_intensity_km_per_mol": 1423, "total_intensity_km_per_mol": 9154, "highest_polar_longitudinal_frequency_cm-1": 1161, "lines": [{"frequency_cm-1": 79, "symmetry": "A (∥ b)", "relative_intensity": 0, "raman_active": true, "kinetic_energy": "O 49%, Mn 28%, Ba 17%"}, {"frequency_cm-1": 91, "symmetry": "B (⊥ b)", "relative_intensity": 3, "raman_active": true, "kinetic_energy": "Ba 63%, O 19%"}, {"frequency_cm-1": 94, "symmetry": "A (∥ b)", "relative_intensity": 5, "raman_active": true, "kinetic_energy": "Ba 49%, O 34%"}, {"frequency_cm-1": 98, "symmetry": "B (⊥ b)", "relative_intensity": 3, "raman_active": true, "kinetic_energy": "O 66%, P 19%", "motion": "shifts PO₄ groups"}, {"frequency_cm-1": 118, "symmetry": "B (⊥ b)", "relative_intensity": 9, "raman_active": true, "kinetic_energy": "Ba 60%, O 25%"}, {"frequency_cm-1": 140, "symmetry": "A (∥ b)", "relative_intensity": 0, "raman_active": true, "kinetic_energy": "O 88%", "motion": "turns PO₄ groups"}, {"frequency_cm-1": 157, "symmetry": "B (⊥ b)", "relative_intensity": 6, "raman_active": true, "kinetic_energy": "Mn 46%, O 43%"}, {"frequency_cm-1": 176, "symmetry": "A (∥ b)", "relative_intensity": 7, "raman_active": true, "kinetic_energy": "O 55%, Mn 24%, P 20%", "motion": "shifts PO₄ groups"}, {"frequency_cm-1": 186, "symmetry": "B (⊥ b)", "relative_intensity": 4, "raman_active": true, "kinetic_energy": "O 66%, Mn 30%", "motion": "turns PO₄ groups"}, {"frequency_cm-1": 204, "symmetry": "A (∥ b)", "relative_intensity": 9, "raman_active": true, "kinetic_energy": "O 72%, Mn 21%", "motion": "turns PO₄ groups"}, {"frequency_cm-1": 232, "symmetry": "B (⊥ b)", "relative_intensity": 0, "raman_active": true, "kinetic_energy": "O 86%", "motion": "turns PO₄ groups"}, {"frequency_cm-1": 247, "symmetry": "A (∥ b)", "relative_intensity": 5, "raman_active": true, "kinetic_energy": "O 60%, Mn 33%"}, {"frequency_cm-1": 258, "symmetry": "B (⊥ b)", "relative_intensity": 3, "raman_active": true, "kinetic_energy": "O 70%, Mn 24%"}, {"frequency_cm-1": 274, "symmetry": "A (∥ b)", "relative_intensity": 4, "raman_active": true, "kinetic_energy": "O 57%, Mn 26%, P 18%"}, {"frequency_cm-1": 299, "symmetry": "A (∥ b)", "relative_intensity": 0, "raman_active": true, "kinetic_energy": "Mn 52%, O 37%"}, {"frequency_cm-1": 305, "symmetry": "B (⊥ b)", "relative_intensity": 5, "raman_active": true, "kinetic_energy": "O 72%, P 17%"}, {"frequency_cm-1": 339, "symmetry": "A (∥ b)", "relative_intensity": 0, "raman_active": true, "kinetic_energy": "O 60%, Mn 30%"}, {"frequency_cm-1": 341, "symmetry": "B (⊥ b)", "relative_intensity": 50, "raman_active": true, "kinetic_energy": "O 63%, Mn 35%"}, {"frequency_cm-1": 369, "symmetry": "B (⊥ b)", "relative_intensity": 15, "raman_active": true, "kinetic_energy": "O 54%, Mn 35%"}, {"frequency_cm-1": 408, "symmetry": "B (⊥ b)", "relative_intensity": 5, "raman_active": true, "kinetic_energy": "O 87%", "motion": "bends PO₄ groups"}, {"frequency_cm-1": 409, "symmetry": "A (∥ b)", "relative_intensity": 0, "raman_active": true, "kinetic_energy": "O 93%", "motion": "bends PO₄ groups"}, {"frequency_cm-1": 486, "symmetry": "A (∥ b)", "relative_intensity": 4, "raman_active": true, "kinetic_energy": "O 93%", "motion": "bends PO₄ groups"}, {"frequency_cm-1": 497, "symmetry": "B (⊥ b)", "relative_intensity": 0, "raman_active": true, "kinetic_energy": "O 94%", "motion": "bends PO₄ groups"}, {"frequency_cm-1": 536, "symmetry": "A (∥ b)", "relative_intensity": 19, "raman_active": true, "kinetic_energy": "O 77%, Mn 16%"}, {"frequency_cm-1": 543, "symmetry": "B (⊥ b)", "relative_intensity": 17, "raman_active": true, "kinetic_energy": "O 73%, P 27%", "motion": "bends PO₄ groups"}, {"frequency_cm-1": 560, "symmetry": "A (∥ b)", "relative_intensity": 1, "raman_active": true, "kinetic_energy": "O 62%, P 20%, Mn 18%", "motion": "bends PO₄ groups"}, {"frequency_cm-1": 595, "symmetry": "B (⊥ b)", "relative_intensity": 31, "raman_active": true, "kinetic_energy": "O 77%, P 22%", "motion": "bends PO₄ groups"}, {"frequency_cm-1": 600, "symmetry": "A (∥ b)", "relative_intensity": 14, "raman_active": true, "kinetic_energy": "O 83%, P 16%", "motion": "bends PO₄ groups"}, {"frequency_cm-1": 623, "symmetry": "B (⊥ b)", "relative_intensity": 26, "raman_active": true, "kinetic_energy": "O 77%, P 18%", "motion": "bends PO₄ groups"}, {"frequency_cm-1": 636, "symmetry": "A (∥ b)", "relative_intensity": 0, "raman_active": true, "kinetic_energy": "O 75%, P 15%", "motion": "bends PO₄ groups"}, {"frequency_cm-1": 674, "symmetry": "B (⊥ b)", "relative_intensity": 21, "raman_active": true, "kinetic_energy": "O 88%", "motion": "stretches Mn–O"}, {"frequency_cm-1": 928, "symmetry": "B (⊥ b)", "relative_intensity": 42, "raman_active": true, "kinetic_energy": "O 88%", "motion": "stretches P–O"}, {"frequency_cm-1": 939, "symmetry": "A (∥ b)", "relative_intensity": 0, "raman_active": true, "kinetic_energy": "O 89%", "motion": "stretches P–O"}, {"frequency_cm-1": 956, "symmetry": "B (⊥ b)", "relative_intensity": 87, "raman_active": true, "kinetic_energy": "O 61%, P 39%", "motion": "stretches P–O antisymmetrically"}, {"frequency_cm-1": 961, "symmetry": "A (∥ b)", "relative_intensity": 2, "raman_active": true, "kinetic_energy": "O 63%, P 37%", "motion": "stretches P–O antisymmetrically"}, {"frequency_cm-1": 998, "symmetry": "A (∥ b)", "relative_intensity": 100, "raman_active": true, "kinetic_energy": "O 64%, P 36%", "motion": "stretches P–O antisymmetrically"}, {"frequency_cm-1": 998, "symmetry": "B (⊥ b)", "relative_intensity": 53, "raman_active": true, "kinetic_energy": "O 68%, P 32%", "motion": "stretches P–O antisymmetrically"}, {"frequency_cm-1": 1102, "symmetry": "B (⊥ b)", "relative_intensity": 64, "raman_active": true, "kinetic_energy": "O 60%, P 40%", "motion": "stretches P–O antisymmetrically"}, {"frequency_cm-1": 1133, "symmetry": "A (∥ b)", "relative_intensity": 27, "raman_active": true, "kinetic_energy": "O 59%, P 41%", "motion": "stretches P–O antisymmetrically"}]}, "ground_state": {"method": "r²SCAN+U", "program": "dft", "energy_above_hull_meV_per_atom": 30, "magnetic_order": "ferromagnetic", "kind_of_order_is_decided_in_this_method": false}, "notes_on_the_results": {"notes": ["The second strongest line, at 956 cm⁻¹, is 87% as strong as the strongest, so a small error could make them change places.", "The Born charges, as means over directions and each element's atoms, are 2.92 for Ba, 2.92 for Mn, 3.39 for P and −1.73 for O.", "The remaining notes are on the crystal's structure and ground state.", "The magnetic order is undecided, since the lowest states are too close to rank with confidence."]}, "run_times": {"this_property": ["r²SCAN+U finite-difference Γ-point phonons with their ground state (14 atoms, 96 k-points, spin-polarised): 16 min on 16 vCPUs (AMD EPYC).", "r²SCAN+U single point with Berry-phase polarisation, 43 runs (14 atoms, 144 k-points, spin-polarised): 39 to 72 s each on 16 vCPUs (AMD EPYC), summing to 39 min.", "HSE06 single point (14 atoms, 24 k-points, spin-polarised): 2.0 min on 16 vCPUs (AMD EPYC).", "HSE06 DFPT permittivity and Born charges with their ground state (14 atoms, 24 k-points, spin-polarised): 13 min on 16 vCPUs (AMD EPYC).", "Together these used 19 vCPU-hours."]}}